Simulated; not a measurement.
{"reaction": "La(Me-amd)3 + H2O → La(OH)(Me-amd)2 + HMe-amd", "what": "Exchange of Me-amd in tris(N,N'-dimethylacetamidinato)lanthanum with H2O, in the gas", "ligands": {"Me-amd": "N,N'-dimethylacetamidinato", "OH": "hydroxo"}, "about": "Each species is calculated as one uncharged molecule in vacuum, in its lowest form found, whatever its form in a real solid, liquid or vapour. Molecules are chosen to fill series, and some have never been made.", "series": ["Exchange of Me-amd in M(Me-amd)3 with H2O, in the gas", "Exchange of X in LaX3 with H2O, in the gas"], "method": {"program": "The DFT code, in Gaussian basis sets, with all electrons and scalar relativity (X2C).", "structures": "Shapes, conformers and spins were searched with the learned potential OrbMol-v2. The lowest few of each spin were then relaxed in PBE0-D3(BJ), which also gave the harmonic vibrations. That used x2c-TZVPPall on C and H, and the energies' basis on other atoms.", "energies": "Single points on those structures, each with a search for lower electronic states, in x2c-TZVPPall (quadruple zeta from K on) with added diffuse functions, and with no counterpoise correction. Open shells are unrestricted, and so is a singlet where that lowers it. Each species has the spin that is lowest in ωB97M-V, which is the main method. ωB97M(2) is a double hybrid.", "thermal_terms": "An ideal gas at 1 bar, of rigid rotors with PBE0-D3(BJ)'s unscaled harmonic vibrations. The entropy of modes under about 100 cm⁻¹ is damped by Grimme's formula. Only one conformer counts, so entropies and free energies of floppy molecules are rough. All the methods share these terms, and the spin–orbit shift.", "charges_and_bond_orders": "Intrinsic charges and spin populations come from the DFT code's own form of intrinsic atomic orbitals, and bond orders are Wiberg–Mayer indices in similar orbitals.", "spin_orbit_coupling": "Its shift is that of self-consistent two-component PBE0, in a triple-zeta basis with spin–orbit core potentials on heavy atoms. A light degenerate radical has its first-order lowering instead, and a free F, Cl or Br atom has its hydride's shift plus that lowering (an atom's from the DFT code's built-in PBE atom)."}, "check_against_measurements": "This reaction counts as unchecked, as the check had too few cases like it. On 30 measured exchange enthalpies (nearly all the mean, per ligand, of replacing all of a centre's halides, methyls or hydrides with HF or water), ωB97M-V is off by a mean of 5 kJ/mol (11%), and passes the marks that were set beforehand.", "check_of_the_search": "Of 139 random reactions that were searched again, with 2.5 times the effort and other random starts, 0 of 263 species and 2 of 32 saddles came out over 4 kJ/mol lower. The largest fall in a barrier was 41 kJ/mol (13%). The reaction enthalpies moved by a mean of 0.1 kJ/mol (0.04%). That leaves out 1 whose repeat hadn't ended.", "products_less_reactants": {"enthalpy_at_298_K_kJ_per_mol": {"ωB97M-V": 4.7, "PBE0-D3(BJ)": 7.7, "r²SCAN-D4": 3.8, "ωB97M(2)": 8.9}, "agreement": "The 4 values leave its sign open, as at least one is within 4 kJ/mol of zero. They span 5 kJ/mol, or 108% of ωB97M-V's.", "its_parts_kJ_per_mol": {"ωB97M-V electronic energy": 2.9, "spin–orbit shift": -0.1, "PBE0-D3(BJ) zero-point energy": 6.3, "heating to 298 K": -4.4}, "PBE0-D3(BJ)_entropy_at_298_K_J_per_mol_K": 35, "ωB97M-V_Gibbs_energy_at_1_bar_kJ_per_mol": {"298 K": -6, "500 K": -15, "700 K": -25}, "D3(BJ)_dispersion's_part_of_PBE0's_value_kJ_per_mol": 12.3}, "barrier": {"path": "One step, in the reactant's spin, in which one molecule of the co-reactant binds to the centre, and passes a hydrogen to the leaving ligand's donor atom. No other mechanism was searched, and one may be faster. Any complex of the two reactants isn't calculated here. Where a Lewis acid meets a base such as NH3 or H2O, the barrier from their complex can be higher by 100 kJ/mol or more.", "search": "It's the lowest found in 32 tries with the learned potential OrbMol-v2, refined in PBE0-D3(BJ). Only the potential's own saddle, which lies close by, was followed downhill to both sides.", "check_against_measurements": "This kind of step is unchecked, as the check had no such case. A check on 9 measured activation energies (of β-hydride elimination from alkyls of B, Al and Ga, and of the decay of SiH4, Si2H6 and GeH4) missed its marks, as only 5 gave a saddle in PBE0. With ωB97M-V added for such saddles, 9 of the same cases give one, and ωB97M-V is off by a mean of 10 kJ/mol (6.3%), and most on Si2H6, whose saddle lies under its products. Its changes between like molecules are 83% off, and too few are clear for a verdict.", "notes": ["The saddle lies below the separate reactants, which first bind to each other.", "In enthalpy the saddle lies below the separate products, so parting those takes more than this barrier."], "from_the_separate_reactants_to_the_saddle_without_tunnelling": {"enthalpy_at_298_K_kJ_per_mol": {"ωB97M-V": -67.0, "PBE0-D3(BJ)": -67.5, "r²SCAN-D4": -75.7, "ωB97M(2)": -65.2}, "agreement": "The 4 values agree on its sign. They span 10 kJ/mol, or 16% of ωB97M-V's.", "its_parts_kJ_per_mol": {"ωB97M-V electronic energy": -61.4, "spin–orbit shift": 0.1, "PBE0-D3(BJ) zero-point energy": 0.9, "heating to 298 K": -6.6}, "PBE0-D3(BJ)_entropy_at_298_K_J_per_mol_K": -173, "ωB97M-V_Gibbs_energy_at_1_bar_kJ_per_mol": {"298 K": -15, "500 K": 20, "700 K": 55}, "D3(BJ)_dispersion's_part_of_PBE0's_value_kJ_per_mol": -21.7}, "saddle_in_PBE0-D3(BJ)": {"imaginary_wavenumber_cm⁻¹": 606, "breaking": [{"bond": "O–H", "length_Å": 1.163, "order": 0.45}, {"bond": "La–N", "length_Å": 2.856, "order": 0.16}], "forming": [{"bond": "N–H", "length_Å": 1.326, "order": 0.38}, {"bond": "La–O", "length_Å": 2.474, "order": 0.4}], "moving_hydrogen's_intrinsic_charge_e": 0.34, "centre's_intrinsic_charge_e": 1.24, "atoms_Å": "La 0.000 0.000 0.000; C 0.125 1.107 3.590; N 0.558 1.053 2.223; C 1.306 2.010 1.699; C 1.813 3.184 2.489; N 1.582 1.892 0.404; C 2.379 2.885 -0.258; H -0.453 2.010 3.831; H 0.952 1.044 4.310; H -0.528 0.255 3.788; H 1.363 4.107 2.115; H 2.892 3.284 2.361; H 1.591 3.097 3.549; H 1.959 3.899 -0.195; H 3.407 2.938 0.127; H 2.453 2.637 -1.319; C -1.737 -3.072 -1.843; N -0.719 -2.599 -0.941; C -0.715 -2.929 0.350; C -1.638 -3.979 0.896; N 0.105 -2.259 1.129; C 0.216 -2.604 2.522; H -1.610 -2.561 -2.798; H -1.673 -4.149 -2.040; H -2.751 -2.854 -1.489; H -2.410 -3.511 1.511; H -1.086 -4.664 1.541; H -2.124 -4.552 0.111; H -0.746 -2.593 3.052; H 0.865 -1.878 3.013; H 0.660 -3.595 2.675; C -3.396 -0.428 1.527; N -2.456 0.031 0.546; C -2.832 0.351 -0.680; C -4.257 0.270 -1.152; N -1.863 0.730 -1.502; C -2.152 1.025 -2.876; H -3.953 -1.325 1.220; H -4.136 0.334 1.807; H -2.855 -0.687 2.440; H -4.359 -0.525 -1.894; H -4.545 1.200 -1.645; H -4.952 0.075 -0.340; H -1.219 1.227 -3.404; H -2.646 0.200 -3.407; H -2.787 1.914 -3.000; O 1.169 -1.257 -1.781; H 0.357 -2.027 -1.464; H 2.025 -1.675 -1.868"}}, "rates": {"method": "Transition-state theory for this one path, with no tunnelling or recrossing, for a free precursor molecule in 100 Pa of the co-reactant. It's capped where the step or its reverse would outrun the collisions of hard spheres 5 Å across. Where the two bind by over about 90 kJ/mol, most of the precursor can be held as their complex, and reacts more slowly than this. It's the forward rate alone, in the high-pressure limit, so a small molecule at a reactor's pressure can be far slower, and a surface far faster. The rates aren't checked against measurements, and an error of 10 kJ/mol changes one 8-fold at 300 °C. The methods share their entropies, whose error can be tenfold too, and isn't in the spread.", "200 °C": "In every method it's at the cap that the reactants' meeting sets, 10^7.0 per s, so the energies don't limit it.", "300 °C": "In every method it's at the cap that the reactants' meeting sets, 10^6.9 per s, so the energies don't limit it.", "400 °C": {"log10_of_the_rate_per_s": {"ωB97M-V": 6.3, "PBE0-D3(BJ)": 6.3, "r²SCAN-D4": 6.9, "ωB97M(2)": 6.1}, "spread_across_methods_in_powers_of_ten": 0.8, "at the cap that the reactants' meeting sets": ["r²SCAN-D4"], "in_ωB97M-V": {"set_by": "the saddle", "ΔH_kJ_per_mol": -66, "log10_of_the_prefactor_of_exp(−ΔH/RT)_per_s": 1.2}}}, "species": [{"species": "La(Me-amd)3", "name": "tris(N,N'-dimethylacetamidinato)lanthanum", "formula": "C12H27LaN6", "spin": "singlet", "starts_relaxed": {"by the learned potential": 32, "by DFT, until clearly higher": 1}, "in_PBE0-D3(BJ)": {"bonds_to_the_centre": [{"ligand": "Me-amd", "count": 3, "binds": "by 2 of its 2 possible donor atoms", "distances_Å": {"La–N": [2.507, 2.509]}, "sum_of_those_bonds'_orders": 0.91, "ligand's_intrinsic_charge_e": -0.42}], "angles_degrees": {"N–La–N": [53, 99, 101, 102, 103, 104, 126, 127, 129]}, "centre's_charge_e": {"intrinsic": 1.27, "Bader": 2.2}, "dipole_moment_D": 0.05, "highest_filled_level_eV": -5.23, "orbital_gap_eV": 4.87, "zero_point_energy_kJ_per_mol": 1024.2, "entropy_at_298_K_J_per_mol_K": 773, "strongest_harmonic_infrared_bands_[cm⁻¹,km/mol]": [[1235, 448], [1437, 326], [1522, 209], [1600, 1313], [2977, 751]], "atoms_Å": "La 0.000 0.000 0.000; C 1.568 1.404 3.114; N 1.419 1.174 1.704; C 2.251 1.708 0.824; C 3.412 2.579 1.212; N 2.009 1.430 -0.451; C 2.859 1.955 -1.481; H 1.485 2.463 3.393; H 2.518 1.030 3.518; H 0.773 0.878 3.646; H 3.318 3.559 0.739; H 4.345 2.142 0.850; H 3.487 2.718 2.287; H 2.874 3.053 -1.514; H 3.903 1.621 -1.394; H 2.499 1.615 -2.453; C 1.032 -2.529 -2.593; N 0.597 -2.063 -1.306; C 0.402 -2.901 -0.298; C 0.608 -4.385 -0.410; N 0.007 -2.356 0.845; C -0.234 -3.179 1.995; H 1.135 -1.673 -3.263; H 2.010 -3.027 -2.568; H 0.323 -3.218 -3.069; H -0.317 -4.910 -0.161; H 1.360 -4.713 0.311; H 0.924 -4.688 -1.404; H -1.030 -3.920 1.839; H -0.549 -2.548 2.829; H 0.656 -3.728 2.331; C -3.110 0.869 1.937; N -2.265 0.762 0.780; C -2.664 1.183 -0.409; C -4.014 1.796 -0.656; N -1.795 1.036 -1.402; C -2.134 1.460 -2.730; H -4.044 0.298 1.847; H -3.380 1.905 2.185; H -2.580 0.468 2.802; H -4.557 1.215 -1.405; H -3.898 2.803 -1.062; H -4.617 1.852 0.246; H -1.296 1.255 -3.399; H -3.007 0.936 -3.144; H -2.341 2.537 -2.802"}}, {"species": "H2O", "name": "water", "formula": "H2O", "smiles": "O", "spin": "singlet"}, {"species": "La(OH)(Me-amd)2", "name": "bis(N,N'-dimethylacetamidinato)(hydroxo)lanthanum", "formula": "C8H19LaN4O", "spin": "singlet", "starts_relaxed": {"by the learned potential": 32, "by DFT, until clearly higher": 1}, "in_PBE0-D3(BJ)": {"bonds_to_the_centre": [{"ligand": "OH", "count": 1, "distances_Å": {"La–O": 2.149}, "bond_order": 1.01, "relaxed_force_constant_N_per_m": 237, "ligand's_intrinsic_charge_e": -0.44}, {"ligand": "Me-amd", "count": 2, "binds": "by 2 of its 2 possible donor atoms", "distances_Å": {"La–N": [2.498, 2.502]}, "sum_of_those_bonds'_orders": 0.92, "ligand's_intrinsic_charge_e": -0.42}], "angles_degrees": {"N–La–N": [54, 98, 102, 126], "N–La–O": [117]}, "centre's_charge_e": {"intrinsic": 1.28, "Bader": 2.2}, "dipole_moment_D": 2.02, "highest_filled_level_eV": -5.46, "orbital_gap_eV": 5.0, "zero_point_energy_kJ_per_mol": 714.5, "entropy_at_298_K_J_per_mol_K": 636, "strongest_harmonic_infrared_bands_[cm⁻¹,km/mol]": [[524, 249], [1235, 208], [1435, 279], [1590, 918], [2981, 476]], "atoms_Å": "La 0.000 0.000 0.000; O 1.874 -0.313 -1.004; H 2.699 -0.455 -1.461; C -2.627 -2.551 -0.839; N -1.978 -1.269 -0.860; C -2.557 -0.213 -1.413; C -3.905 -0.272 -2.075; N -1.884 0.930 -1.350; C -2.446 2.128 -1.910; H -2.791 -2.969 -1.841; H -3.596 -2.540 -0.323; H -1.995 -3.261 -0.304; H -4.307 -1.280 -2.113; H -4.612 0.364 -1.538; H -3.839 0.118 -3.093; H -1.768 2.963 -1.726; H -3.414 2.400 -1.469; H -2.590 2.069 -2.997; C -0.314 -1.821 3.269; N -0.136 -0.691 2.400; C -0.110 0.546 2.875; C -0.239 0.864 4.338; N 0.033 1.519 1.983; C 0.062 2.890 2.411; H -1.254 -1.792 3.834; H 0.503 -1.944 3.992; H -0.339 -2.732 2.667; H 0.624 1.444 4.671; H -1.122 1.485 4.509; H -0.317 -0.028 4.953; H 0.907 3.116 3.074; H -0.852 3.201 2.934; H 0.164 3.538 1.538"}}, {"species": "HMe-amd", "name": "N,N'-dimethylacetamidine", "formula": "C4H10N2", "smiles": "CN=C(C)NC", "spin": "singlet"}], "run_times": ["search over shapes, conformers and spins, with the learned potential OrbMol-v2, 4 runs (3 to 46 atoms): 13 to 452 s each on 4 vCPUs (AMD EPYC).", "PBE0-D3(BJ) relaxations and vibrations, in the DFT code (46 atoms): 832 s on 32 vCPUs (Intel Xeon).", "single points in four functionals, with PBE0's charges and bond orders, in the DFT code, 2 runs (46 to 49 atoms): 386 to 476 s each on 32 vCPUs (Intel Xeon).", "PBE0-D3(BJ) relaxations and vibrations, in the DFT code, 2 runs (3 to 16 atoms): 7 to 44 s each on 4 vCPUs (AMD EPYC).", "single points in four functionals, with PBE0's charges and bond orders, in the DFT code, 2 runs (3 to 16 atoms): 13 to 51 s each on 4 vCPUs (AMD EPYC).", "PBE0-D3(BJ) relaxations and vibrations, in the DFT code (33 atoms): 585 s on 16 vCPUs (AMD EPYC).", "single points in four functionals, with PBE0's charges and bond orders, in the DFT code (33 atoms): 299 s on 16 vCPUs (AMD EPYC).", "PBE0 single points without and with spin–orbit coupling, in the DFT code, 3 runs (33 to 49 atoms): 39 to 65 s each on 16 vCPUs (AMD EPYC).", "PBE0 single points without and with spin–orbit coupling, in the DFT code, 2 runs (3 to 16 atoms): 3 to 6 s each on 4 vCPUs (AMD EPYC).", "search for the saddle point, with the learned potential OrbMol-v2 (49 atoms): 2,004 s on 4 vCPUs (AMD EPYC).", "PBE0-D3(BJ) saddle search and vibrations, in the DFT code (49 atoms): 1,171 s on 32 vCPUs (Intel Xeon)."]}